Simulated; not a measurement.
{"formula": "CsSnIO6", "space_group": "P312", "property": "effective masses", "method": {"name": "r²SCAN without spin–orbit coupling or phonons, as the bare bands' conductivity masses, averaged over each edge's carriers at 300 K", "program": "The DFT code and BoltzTraP2 26.3.1", "known_error": "We have no test on bands as narrow as its holes', whose masses depend strongly on the functional, and whose real carriers often hop as small polarons, while in our tests the electrons' masses of 12 semiconductors were 8% off HSE06's."}, "notes": ["A carrier's mass is the harmonic mean over directions.", "The distance to the next band is the least at one k-point, among the states within 0.1 eV of the edge.", "Coordinates of k are in the reciprocal axes of the conventional cell.", "The remaining notes are on the crystal's structure and ground state.", "The gap in r²SCAN is typically 20 to 30% too narrow, by our tests."], "structure": {"cell": {"a": 5.313, "c": 6.794}, "sites": [["Cs", "1a", 0, 0, 0], ["Sn", "1d", "1/3", "2/3", 0.5], ["I", "1f", "2/3", "1/3", 0.5], ["O", "6l", 0.3956, 0.0254, 0.6613]], "relaxed_in": "r²SCAN", "starting_structure": "a calculated one, made by putting other elements into a structure from the Materials Project or the Crystallography Open Database and relaxing it with the learned potential PET-OMat"}, "values": {"electron_mass_mₑ": 0.61, "electron_masses_by_direction_mₑ": {"in the ab plane": 0.52, "along c": 0.94}, "electron_density_of_states_mass_mₑ": 0.61, "effective_density_of_conduction_states_at_300_K_per_cm3": 1.2e+19, "conduction_bottom_at": "Γ", "distance_to_the_next_conduction_band_eV": 2.91, "hole_mass_mₑ": 9.0, "hole_masses_by_direction_mₑ": {"in the ab plane": 8.3, "along c": 11}, "hole_density_of_states_mass_mₑ": 10, "effective_density_of_valence_states_at_300_K_per_cm3": 8e+20, "valence_top_at": "near k = (0.34, 0.31, 0.39)", "distance_to_the_next_valence_band_eV": 0.01}, "ground_state": {"method": "r²SCAN", "program": "dft", "energy_above_hull_meV_per_atom": 45, "magnetic_order": "none"}, "run_times": {"this_property": ["r²SCAN single point with band energies, 3 runs (9 atoms, 81 k-points): from 10 s (bands at 1 k-point) to 19 s (bands at 53 k-points) on 4 vCPUs (Intel Xeon), summing to 45 s.", "r²SCAN single point with band energies, 3 runs (9 atoms, 81 k-points): from 16 s to 20 s (both of those: bands at 320 k-points) on 16 vCPUs (Intel Xeon), summing to 54 s.", "BoltzTraP2, band interpolation and Boltzmann transport (9 atoms, 4 bands, 243 irreducible k-points): 5 s on 4 vCPUs (Intel Xeon).", "Together these used 18 vCPU-minutes."]}}